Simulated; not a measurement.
{"formula": "MgZr2Zn", "space_group": "Cm", "property": "relaxed structure and formation energy", "method": {"name": "r²SCAN", "program": "dft", "known_error": "On alloys and other crystals with few anions or none in our tests, it missed measured formation enthalpies by 0.05 eV per atom and volumes by 1.5% on average. Its competing phases and elements may have used any of our builds. Put on one zero, their energies agreed within 0.13 meV per atom in nine of ten, but about one magnetic run in fifty ended in another state."}, "notes": ["A learned potential took the relaxation's first steps, and DFT finished it. No distortion of lower symmetry was looked for, except any that an order of spins or orbitals brings, so the crystal may be unstable against one.", "The hull is built from a list of measured and predicted phases of these elements, in the same method. Most of those were relaxed by a learned potential and then loosely by DFT, which in a few left the potential's cell as it was.", "In our tests the cohesive energies of 22 transition metals missed by 0.4 eV per atom on average, and a compound carries its elements' errors in proportion.", "The states at the Fermi level are averaged over about 0.1 eV.", "A label such as Zr1 counts that element's sites, in the structure's order.", "The formation energy is relative to hcp Mg, ω-Zr (lower in r²SCAN than its usual form) and hcp Zn.", "Our list of phases has no other structure of this formula, so none was compared."], "values": {"formation_energy_eV_per_atom": -0.077, "energy_above_hull_meV_per_atom": 96, "cohesive_energy_eV_per_atom": 3.72, "band_gap_eV": 0.0, "states_at_fermi_level_per_eV_per_atom": 0.8, "unenhanced_sommerfeld_coefficient_mJ_per_K2_per_mol_of_atoms": 1.89, "density_g_per_cm3": 5.59, "volume_Å3_per_atom": 20.2, "magnetic_order": "none", "dimensions_of_bonding": 3, "is_polar": true, "nearest_neighbours_Å": {"Mg–Zn": 2.7, "Zr–Zn": 2.89}, "neighbours": {"Mg": "3 Zn (2 at 2.70 and 1 at 3.42 Å, the nearest two 73° apart), 8 Zr at 3.04 to 3.44 Å and 2 Mg at 3.21 Å", "Zr1": "4 Zn (2 at 2.97 and 2 at 3.07 Å), 5 Zr (2 at 3.05, 1 at 3.12 and 2 at 3.21 Å) and 4 Mg (2 at 3.21, 1 at 3.29 and 1 at 3.44 Å)", "Zr2": "2 Zn at 2.89 Å, 4 Mg (2 at 3.04 and 2 at 3.05 Å) and 5 Zr (2 at 3.05, 1 at 3.12 and 2 at 3.21 Å)", "Zn": "3 Mg (2 at 2.70 and 1 at 3.42 Å), 6 Zr (2 at 2.89, 2 at 2.97 and 2 at 3.07 Å) and 2 Zn at 3.21 Å"}, "lowest_mixture_of_other_formulas": [{"formula": "MgZr", "space_group": "P4/nmm", "share_of_atoms": 0.5, "formation_energy_eV_per_atom": -0.023, "structure_is_from": "OQMD"}, {"formula": "ZrZn", "space_group": "Pm-3m", "share_of_atoms": 0.5, "formation_energy_eV_per_atom": -0.322, "structure_is_from": "the Materials Project"}], "energy_above_that_mixture_meV_per_atom": 96}, "structure": {"cell": {"a": 10.779, "b": 3.205, "c": 5.116, "beta": 113.93}, "sites": [["Mg", "2a", 0, 0, 0], ["Zr", "2a", 0.2217, 0, 0.6692], ["Zr", "2a", 0.4585, 0, 0.4661], ["Zn", "2a", 0.7201, 0, 0.1567]], "relaxed_in": "r²SCAN", "before_relaxation": {"source": "a calculated one from the Alexandria database", "space_group": "Cm", "cell": {"a": 10.812, "b": 3.188, "c": 5.183, "beta": 113.83}, "sites": [["Mg", "2a", 0, 0, 0], ["Zr", "2a", 0.2246, 0, 0.6618], ["Zr", "2a", 0.4635, 0, 0.4701], ["Zn", "2a", 0.7254, 0, 0.1493]]}}, "notes_on_the_results": {"notes": ["No lower state came from starting with parallel or opposed spins."]}, "run_times": {"relaxation_and_ground_state": ["The learned potential PET-MAD, first guess at the structure, which DFT may not use (4 atoms): 10 s on 4 vCPUs (Intel Xeon).", "r²SCAN single point, 11 runs: from 4 s (4 atoms, 432 k-points, light settings) to 13 s (8 atoms, 216 k-points, spin-polarised, light settings) on 4 vCPUs (AMD EPYC), summing to 94 s.", "r²SCAN single point (8 atoms, 240 k-points, spin-polarised, light settings): 15 s on 16 vCPUs (Intel Xeon).", "r²SCAN relaxation, 2 runs (4 atoms): 13 s (480 k-points, 7 steps) and 56 s (3,000 k-points, 6 steps) on 16 vCPUs (Intel Xeon).", "r²SCAN single point with band energies (4 atoms, 576 k-points, bands at 719 k-points): 12 s on 16 vCPUs (Intel Xeon).", "Together these used 33 vCPU-minutes."]}}